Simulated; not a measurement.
{"formula": "YPdF6", "space_group": "P-1", "property": "magnetic ground state among collinear orders", "method": {"name": "r²SCAN", "program": "dft", "known_error": "On insulators without a U in our tests, it told rightly whether a magnet has a net moment or is an antiferromagnet in 124 of 135, missed measured ordered moments by 0.4 μB on average, and gave an order to 9 of 22 that really have none. Its competing phases and elements may have used any of our builds. Put on one zero, their energies agreed within 0.13 meV per atom in nine of ten, but about one magnetic run in fifty ended in another state."}, "notes": ["The moments are spins alone, and a site's is that within a sphere whose radius is about 0.4 of its atom's shortest bond.", "A label such as F3 counts that element's sites, in the structure's order."], "caution": "Some of these results are doubtful; see the notes after them.", "structure": {"cell": {"a": 5.112, "b": 5.278, "c": 5.704, "alpha": 90.11, "beta": 115.66, "gamma": 117.79}, "sites": [["Y", "1a", 0, 0, 0], ["Pd", "1g", 0, 0.5, 0.5], ["F", "2i", 0.141, 0.4034, 0.2605], ["F", "2i", 0.1497, 0.2711, 0.7364], ["F", "2i", 0.4885, 0.8925, 0.7518]], "relaxed_in": "r²SCAN", "starting_structure": "a calculated one from the Alexandria database"}, "values": {"magnetic_order": "antiferromagnetic", "kind_of_order_is_decided_in_this_method": true, "net_moment_μB_per_formula_unit": 0.0, "site_moments_μB": {"Pd": [0.63, -0.63], "F3": [0.11, -0.11]}, "list_of_orders_from_another_structure_or_filling": [{"order": "the ground state's order (spins opposed in none of the Pd–Pd pairs at 5.11 Å, all at 5.28 Å and none at 5.70 Å)", "energy_meV_per_magnetic_atom": -2.4}, {"order": "spins opposed in none of the Pd–Pd pairs at 5.11 Å, none at 5.28 Å and all at 5.70 Å", "energy_meV_per_magnetic_atom": -2.4}, {"order": "spins opposed in all of the Pd–Pd pairs at 5.11 Å, all at 5.28 Å and all at 5.70 Å", "energy_meV_per_magnetic_atom": -0.3}, {"order": "spins opposed in all of the Pd–Pd pairs at 5.11 Å, none at 5.28 Å and none at 5.70 Å", "energy_meV_per_magnetic_atom": -0.2}, {"order": "parallel spins", "energy_meV_per_magnetic_atom": 0}]}, "ground_state": {"method": "r²SCAN", "program": "dft", "energy_above_hull_meV_per_atom": 108}, "notes_on_the_results": {"notes": ["By their coarse meshes of k-points, the list's energies can be several meV off.", "The runs in the list of orders had another structure, spin state or filling of the orbitals than the ground state, so their energies don't measure the coupling of its spins.", "The crystal's relaxation began in space group R-3 with 8 atoms in the primitive cell, and didn't keep that symmetry.", "Spins are parallel out to 5.11 Å, and opposed in all of the Pd–Pd pairs at 5.28 Å and in all at 5.37 Å. The spins form alternating (010) layers, 4.5 Å apart.", "This is the lowest state found from 13 collinear starts. The list's distances and energies, per Pd, are from rougher runs with fewer k-points, on one structure close to the final one. With the two compared states relaxed and with the full k-points, this state lies 2.4 meV per Pd below parallel spins.", "The starting structure's symmetry leaves electrons in a partly filled degenerate level, so strains that split it were tried too, and led to this state.", "Parallel spins gain 201 meV per Pd on leaving the crystal's symmetry, under which the electrons share a degenerate level's orbitals equally. That comes from filling some of those orbitals rather than others, together with the distortion, and mostly from the filling if the atoms hardly move. The comparison of the orders allows for it.", "Without a U, the gap in r²SCAN of a compound with moments on an open d shell can be several times too narrow."]}}